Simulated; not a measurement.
{"formula": "SrPtAs2", "space_group": "P2/m", "property": "electric field gradients and quadrupole couplings", "method": {"name": "r²SCAN", "program": "dft", "known_error": "In our tests on 74 crystals, 83 quadrupole couplings of various elements lay typically 10% from the measured ones, and within 25% four times in five, though small ones can be far off."}, "notes": ["The gradients are for atoms at rest. Vzz is the tensor's principal value of largest size. A coupling is the size of eQVzz/h, for the isotope's tabulated quadrupole moment Q (Stone, IAEA, INDC(NDS)-0833, 2021).", "Spin–orbit coupling is left out, which can move the gradients at and beside Pt. In our tests it moved some heavy elements' by next to nothing, and Bi's in Bi₂Se₃ by over half."], "caution": "Some of these results are doubtful; see the notes after them.", "values": {"sites": {"Sr": {"Vzz_1e21_V_per_m2": 1.26, "asymmetry": 0.38, "isotope": "87Sr", "quadrupole_coupling_size_MHz": 9.3, "highest_NQR_line_MHz": 1.53}, "Pt": {"Vzz_1e21_V_per_m2": null}, "As": {"Vzz_1e21_V_per_m2": 18.2, "asymmetry": 0.19, "Vzz_axis": "towards a neighbouring As", "isotope": "75As", "quadrupole_coupling_size_MHz": 137, "highest_NQR_line_MHz": 69.0}}}, "structure": {"cell": {"a": 4.805, "b": 4.03, "c": 4.965, "beta": 100.33}, "sites": [["Sr", "1a", 0, 0, 0], ["Pt", "1g", 0.5, 0, 0.5], ["As", "2n", 0.2501, 0.5, 0.6357]], "relaxed_in": "r²SCAN", "starting_structure": "a calculated one from the Alexandria database"}, "ground_state": {"method": "r²SCAN", "program": "dft", "energy_above_hull_meV_per_atom": 46, "magnetic_order": "none"}, "notes_on_the_results": {"notes": ["In 10²¹ V/m², Vzz comes out as +37.0 (asymmetry 0.38) at Pt. That isn't given as a value, since it's what is left of large parts that cancel, on which our codes have disagreed.", "By Löwdin's projections, As's p orbital along the axis of Vzz holds 0.99 electrons, and the two across it 1.30 each on average. These counts move charge from anions to cations, so they compare only between sites with like neighbours, and to about 0.03 electron. In our tests such counts followed large changes of a gradient, but not always those of about 10%.", "At Sr, a coarser mesh of k-points may change the gradient by up to a quarter, or by 0.04 × 10²¹ V/m² where it is small."]}, "run_times": {"this_property": ["r²SCAN single point with electric field gradients, 2 runs (4 atoms): 16 s (4,158 k-points) and 38 s (10,944 k-points) on 16 vCPUs (AMD EPYC).", "r²SCAN single point (4 atoms, 2,240 k-points): 11 s on 16 vCPUs (AMD EPYC).", "Together these used 17 vCPU-minutes."]}}